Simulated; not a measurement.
{"formula": "V2MoO8", "space_group": "C2/m", "property": "Seebeck coefficient against doping and temperature", "of": {"carriers": "electrons"}, "method": {"name": "Boltzmann equation at a constant relaxation time, on r²SCAN's bands with spin–orbit coupling", "program": "The DFT code and BoltzTraP2 26.3.1", "known_error": "In our tests on six undoped semimetals at 300 K, it had the wrong sign in four, and missed the measured coefficients by 9 to 177 μV/K. In later tests with the DFT code on ScAs and WSi₂, whose bands overlap by over 1 eV, it had the right signs, and missed their small coefficients by up to 7 μV/K. In our tests on 18 doped crystals with gaps under 1 eV in r²SCAN, it missed 76 measured coefficients by 24 μV/K in the median, and nine in ten by under 100. Our checks add no k-points between the lines that a note describes, so a value can occasionally be off by several times what they show, above all where many bands cross near an edge, as in a supercell."}, "notes": ["The undoped values hang on the gap, and the coefficient above all on the assumption that electrons and holes have the same relaxation time.", "Each mass is that of one parabolic band with as many electrons and the same conductivity or Seebeck coefficient. Those are of the electrons alone, and count the undoped crystal's own among them.", "While one sign of carrier conducts, the coefficient depends on how the relaxation time changes with energy, and not on its length. The second set of values has scattering in proportion to the density of states, which in doped crystals missed measurements by more, nearly always falling short, and sometimes had the wrong sign.", "Doping only moves the Fermi level in the static crystal's bands, which is crude at 10²¹ per cm³. Phonon drag and polarons are left out, and whether the crystal can be so doped or so heated isn't calculated.", "The remaining notes are on the crystal's structure and ground state.", "A real form can lie above another if it is made at high pressure or temperature. DFT can also misrank two forms, as r²SCAN puts rutile above anatase, and hcp Co above bcc."], "caution": "Some of these results are doubtful; see the notes after them.", "structure": {"cell": {"a": 19.188, "b": 3.71, "c": 3.857, "beta": 90.21}, "sites": [["V", "4i", 0.1896, 0, 0.0909], ["Mo", "2a", 0, 0, 0], ["O", "2b", 0, 0.5, 0], ["O", "2c", 0, 0, 0.5], ["O", "4i", 0.0987, 0, 0.0044], ["O", "4i", 0.189, 0, 0.5025], ["O", "4i", 0.2913, 0, 0.9935]], "relaxed_in": "r²SCAN", "starting_structure": "a calculated one from the Materials Project"}, "values": {"net_doping_per_cm3": [1e+18, 1e+19, 1e+20, 1e+21], "seebeck_coefficient_microvolt_per_K": {"300 K": [-187, -177, -47, null], "600 K": [-107, -109, -82, null], "900 K": [-80, -82, -83, null]}, "seebeck_coefficient_with_scattering_by_density_of_states_microvolt_per_K": {"300 K": [-233, -186, -40, null], "600 K": [-146, -139, -73, null], "900 K": [-115, -112, -82, null]}, "seebeck_coefficient_by_axis_microvolt_per_K": {"best conducting": {"300 K": [-157, -167, -46, null], "600 K": [-78, -85, -79, null], "900 K": [-52, -55, -71, null]}, "second": {"300 K": [-226, -189, -48, null], "600 K": [-144, -140, -86, null], "900 K": [-116, -115, -96, null]}, "third": {"300 K": [511, 574, null, null], "600 K": [478, 491, null, null], "900 K": [459, 463, 490, null]}}, "conductivity_over_relaxation_time_1e18_per_ohm_m_s": {"300 K": [0.96, 1.6, 11, null], "600 K": [4.8, 5.2, 11, null], "900 K": [9.4, 9.7, 13, null]}, "conductivity_over_relaxation_time_by_axis_1e18_per_ohm_m_s": {"best conducting": {"300 K": [1.6, 2.6, 17, null], "600 K": [8.0, 8.5, 17, null], "900 K": [16, 16, 21, null]}, "second": {"300 K": [1.3, 2.2, 15, null], "600 K": [6.4, 7.0, 15, null], "900 K": [13, 13, 19, null]}, "third": {"300 K": [0.003, 0.0014, null, null], "600 K": [0.019, 0.016, 0.0025, null], "900 K": [0.044, 0.041, 0.018, null]}}, "undoped_seebeck_coefficient_microvolt_per_K": {"300 K": -185, "600 K": -106, "900 K": -80}, "undoped_seebeck_coefficient_with_scattering_by_density_of_states_microvolt_per_K": {"300 K": -238, "600 K": -146, "900 K": -115}, "undoped_seebeck_coefficient_by_axis_microvolt_per_K": {"best conducting": {"300 K": -151, "600 K": -77, "900 K": -52}, "second": {"300 K": -229, "600 K": -145, "900 K": -117}, "third": {"300 K": 504, "600 K": 477, "900 K": 458}}, "undoped_conductivity_over_relaxation_time_1e18_per_ohm_m_s": {"300 K": 0.9, "600 K": 4.8, "900 K": 9.4}, "undoped_conductivity_over_relaxation_time_by_axis_1e18_per_ohm_m_s": {"best conducting": {"300 K": 1.5, "600 K": 8.0, "900 K": 16}, "second": {"300 K": 1.2, "600 K": 6.4, "900 K": 13}, "third": {"300 K": 0.0032, "600 K": 0.019, "900 K": 0.044}}, "undoped_carriers_of_each_sign_per_cm3": {"300 K": 6.8e+18, "600 K": 4e+19, "900 K": 8.6e+19}, "fermi_level_above_the_conduction_band_bottom_eV": {"300 K": [-0.02, 0.0, 0.14, null], "600 K": [0.04, 0.05, 0.14, null], "900 K": [0.1, 0.11, 0.17, null]}, "conductivity_mass_in_electron_masses": {"300 K": [0.23, 0.23, 0.26, null], "600 K": [0.26, 0.26, 0.27, null], "900 K": [0.28, 0.28, 0.3, null]}, "seebeck_mass_in_electron_masses": {"300 K": [0.51, 0.5, 0.34, null], "600 K": [0.39, 0.38, 0.33, null], "900 K": [0.33, 0.33, 0.31, null]}, "highest_power_factor_over_relaxation_time_1e10_W_per_m_K2_s": {"300 K": 5.5, "600 K": 7.9, "900 K": 9.1}, "doping_at_that_power_factor_per_cm3": {"300 K": 2e+19, "600 K": 6e+19, "900 K": 1e+20}, "seebeck_coefficient_at_that_power_factor_microvolt_per_K": {"300 K": -147, "600 K": -99, "900 K": -80}, "with_a_coefficient_of_at_least_100_microvolt_per_K": {"highest_power_factor_over_relaxation_time_1e10_W_per_m_K2_s": {"600 K": 7.9}, "doping_at_that_power_factor_per_cm3": {"600 K": 6e+19}, "seebeck_coefficient_at_that_power_factor_microvolt_per_K": {"600 K": -101}}, "gap_of_these_bands_eV": 0.11}, "ground_state": {"method": "r²SCAN", "program": "dft", "energy_above_hull_meV_per_atom": 72, "magnetic_order": "none"}, "notes_on_the_results": {"notes": ["The undoped crystal's own electrons and holes change the coefficient by 10 μV/K or more up to 10¹⁹ per cm³ at 300 K, up to 10¹⁹ at 600 K and up to 10²⁰ at 900 K, and the second set's often at heavier doping and lower temperature too. Those values hang on the gap, and on giving electrons and holes the same relaxation time. r²SCAN usually makes a gap too narrow. HSE06 gives these bands a gap of 0.82 eV.", "The bands have a gap of 0.11 eV, against a gap of 0.11 eV without spin–orbit coupling. A narrow gap or an overlap can change much with the method, and these results with it.", "Within 0.3 eV of their bottom, the conduction bands have minima at the zone-boundary point k = (1, 0, 0) (one valley). Here k is in the reciprocal axes of the conventional cell. Valleys with a barrier of under 15 meV between them count as one. Where two bands cross, the interpolation can make the crossing look like a valley.", "The sums count the calculated bands' states within 1.2 eV of the band edges, with BoltzTraP2's limit on the Fermi function's argument (fd._FD_XMAX) set to 60. For the second set, our script finds the mean squared velocity at each energy in bins of 0.005 meV, on up to eight randomly shifted k-meshes.", "BoltzTraP2 interpolated the bands from 1,495 k-points that symmetry leaves distinct, and misses further points near the edges by about 1 meV. The crystal's lattice planes lie up to 9.6 Å apart, so each k-point near a band edge was put on a line of 16 across the zone, at right angles to those planes. As a check, the sums were repeated with lines of half as many, and with a Fourier series that is smoother from one line to the next, and on a coarser mesh of the interpolated bands, each time with other random shifts. That changes the given tables of Seebeck coefficients and conductivities by 3% or less, with a coefficient's size taken as at least 86 μV/K and at most 500. Any that it changes by over 5%, or doesn't give, is null, as is an axis's coefficient wherever its conductivity is. So is any mass or power factor that rests on one, or itself changes by over 10%, or whose best doping isn't settled.", "A Seebeck coefficient is also null where the Fermi level would lie over 0.5 eV beyond the gap, which wasn't calculated.", "The values without an axis are for grains of all orientations side by side. In so low a symmetry the axes are the conductivity's principal ones, which are found anew at each doping and temperature. It can conduct under 5% as well along the third as it does at best, so the coefficient there is of little use, and a few carriers of the other sign can set it.", "The highest power factor is sought among the dopings of 10¹⁷ to 10²¹ per cm³ that give the coefficient the carriers' own sign, and leave the Fermi level within 0.5 eV of the gap. At 600 and 900 K its coefficient is under 100 μV/K in size, so the carriers' own conduction of heat would leave a poor thermoelectric.", "The remaining notes are on the crystal's structure and ground state.", "Another structure of this formula, one from the Materials Project in space group Cm, lies 48 meV per atom below the crystal.", "In r²SCAN, a gap as narrow as this crystal's is often half the real one, or less."]}, "run_times": {"this_property": ["r²SCAN+SOC single point with band energies, 4 runs (11 atoms, 160 k-points): from 13 s (bands at 87 k-points) to 27 s (bands at 229 k-points) on 16 vCPUs (AMD EPYC), summing to 78 s.", "r²SCAN+SOC single point with band energies, 5 runs (11 atoms, 160 k-points): from 94 s (bands at 201 k-points) to 3.8 min (bands at 200 k-points) on 4 vCPUs (Intel Xeon), summing to 14 min.", "BoltzTraP2, band interpolation and Boltzmann transport, 2 runs (11 atoms, 8 bands, 1,495 irreducible k-points): 1.9 to 2.5 min each on 16 vCPUs (AMD EPYC).", "BoltzTraP2, band interpolation and Boltzmann transport, 2 runs (11 atoms, 8 bands): 46 s (839 irreducible k-points) and 59 s (1,495 irreducible k-points) on 4 vCPUs (AMD EPYC).", "BoltzTraP2, band interpolation and search for valleys (11 atoms, 8 bands, 499 irreducible k-points): 27 s on 4 vCPUs (Intel Xeon).", "Together these used 2.6 vCPU-hours."]}}